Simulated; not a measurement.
{"series": "Ions by the loss of Br from GaBrX, in the gas", "what_changes": "the ligand X", "about": "These values are gathered from the members' own records, and the series may have further members that aren't given here. A pair of members is compared in the methods that have both. The methods disagree on it if two put it in opposite orders, each by more than any stated margin, and it's otherwise too close to tell if one is within that margin. Signs are counted likewise. A percentage is null where the mean size is within the margin. Agreement between methods doesn't show that they're right.", "quantities": [{"quantity": "the threshold at 0 K of dissociative attachment, with the electron on what is lost, in eV", "methods_and_checks": ["A threshold is the least energy that an electron has to bring for the parts at rest, with no barrier or resonance calculated, and a negative one means that the step gives out energy. Single points in PySCF, in a triple-zeta basis with diffuse functions (quadruple zeta for CCSD(T)), on ωB97X-D3(BJ) structures, with a shared spin–orbit shift and, unless the value is vertical, zero-point energy. A member may never have been made. Each ion has the lowest form that any start reached. Other isomers weren't searched for, and may lie lower. Thresholds of attachment aren't checked against measurements."], "members": [{"member": "e⁻ + GaHBr → GaH + Br⁻ (X = H)", "ωB97M-V": -1.0, "PBE0-D3(BJ)": -0.78, "r²SCAN-D4": -0.67, "B2GP-PLYP-D3(BJ)": -0.84, "CCSD(T)": -0.99}, {"member": "e⁻ + GaMeBr → GaMe + Br⁻ (X = Me)", "ωB97M-V": -0.98, "PBE0-D3(BJ)": -0.77, "r²SCAN-D4": -0.68, "B2GP-PLYP-D3(BJ)": -0.84, "CCSD(T)": -0.98}, {"member": "e⁻ + GaFBr → GaF + Br⁻ (X = F)", "ωB97M-V": -2.03, "PBE0-D3(BJ)": -1.81, "r²SCAN-D4": -1.74, "B2GP-PLYP-D3(BJ)": -1.88, "CCSD(T)": -2.0}, {"member": "e⁻ + GaClBr → GaCl + Br⁻ (X = Cl)", "ωB97M-V": -1.87, "PBE0-D3(BJ)": -1.65, "r²SCAN-D4": -1.59, "B2GP-PLYP-D3(BJ)": -1.73, "CCSD(T)": -1.85}, {"member": "e⁻ + GaBr2 → GaBr + Br⁻ (X = Br)", "ωB97M-V": -1.8, "PBE0-D3(BJ)": -1.6, "r²SCAN-D4": -1.53, "B2GP-PLYP-D3(BJ)": -1.67, "CCSD(T)": -1.79}, {"member": "e⁻ + GaBrI → GaI + Br⁻ (X = I)", "ωB97M-V": -1.68, "PBE0-D3(BJ)": -1.49, "r²SCAN-D4": -1.42, "B2GP-PLYP-D3(BJ)": -1.56, "CCSD(T)": -1.67}], "agreement": {"margin": 0.05, "all methods": {"on_each_member's_sign": {"agree": 6, "disagree": 0}, "on_each_pair's_order": {"agree": 13, "disagree": 0, "too_close_to_tell": 2}}, "PBE0-D3(BJ) against ωB97M-V": {"on_each_member's_sign": {"agree": 6, "disagree": 0}, "on_each_pair's_order": {"agree": 13, "disagree": 0, "too_close_to_tell": 2}, "mean_difference": 0.21, "mean_absolute_difference_as_percent_of_the_mean_size": 13.5, "mean_absolute_difference_in_changes_between_members_as_percent_of_their_mean_size": 2.8}, "r²SCAN-D4 against ωB97M-V": {"on_each_member's_sign": {"agree": 6, "disagree": 0}, "on_each_pair's_order": {"agree": 14, "disagree": 0, "too_close_to_tell": 1}, "mean_difference": 0.288, "mean_absolute_difference_as_percent_of_the_mean_size": 18.5, "mean_absolute_difference_in_changes_between_members_as_percent_of_their_mean_size": 5.6}, "B2GP-PLYP-D3(BJ) against ωB97M-V": {"on_each_member's_sign": {"agree": 6, "disagree": 0}, "on_each_pair's_order": {"agree": 14, "disagree": 0, "too_close_to_tell": 1}, "mean_difference": 0.14, "mean_absolute_difference_as_percent_of_the_mean_size": 9.0, "mean_absolute_difference_in_changes_between_members_as_percent_of_their_mean_size": 3.3}, "CCSD(T) against ωB97M-V": {"on_each_member's_sign": {"agree": 6, "disagree": 0}, "on_each_pair's_order": {"agree": 14, "disagree": 0, "too_close_to_tell": 1}, "mean_difference": 0.0133, "mean_absolute_difference_as_percent_of_the_mean_size": 0.9, "mean_absolute_difference_in_changes_between_members_as_percent_of_their_mean_size": 2.3}}}, {"quantity": "the threshold at 0 K of dissociative ionisation, in eV", "methods_and_checks": ["A threshold is the least energy that an electron has to bring for the parts at rest, with no barrier or resonance calculated, and a negative one means that the step gives out energy. Single points in PySCF, in a triple-zeta basis with diffuse functions (quadruple zeta for CCSD(T)), on ωB97X-D3(BJ) structures, with a shared spin–orbit shift and, unless the value is vertical, zero-point energy. A member may never have been made. Each ion has the lowest form that any start reached. Other isomers weren't searched for, and may lie lower. The check that follows covers only the members that are marked as within it. On 16 measured thresholds of dissociative ionisation (of halomethanes, three hydrides and three carbonyls), ωB97M-V is off by a mean of 0.25 eV (2.1%), which passes the limit of 3% that was set beforehand, as do its trends."], "members": [{"member": "e⁻ + GaHBr → GaH⁺ + Br + 2 e⁻ (X = H)", "ωB97M-V": 10.68, "PBE0-D3(BJ)": 10.84, "r²SCAN-D4": 11.0, "B2GP-PLYP-D3(BJ)": 10.75, "CCSD(T)": 10.77}, {"member": "e⁻ + GaMeBr → GaMe⁺ + Br + 2 e⁻ (X = Me)", "ωB97M-V": 10.06, "PBE0-D3(BJ)": 10.21, "r²SCAN-D4": 10.37, "B2GP-PLYP-D3(BJ)": 10.15, "CCSD(T)": 10.17}, {"member": "e⁻ + GaFBr → GaF⁺ + Br + 2 e⁻ (X = F)", "ωB97M-V": 11.82, "PBE0-D3(BJ)": 11.94, "r²SCAN-D4": 12.07, "B2GP-PLYP-D3(BJ)": 11.87, "CCSD(T)": 11.88}, {"member": "e⁻ + GaClBr → GaCl⁺ + Br + 2 e⁻ (X = Cl)", "ωB97M-V": 11.29, "PBE0-D3(BJ)": 11.42, "r²SCAN-D4": 11.58, "B2GP-PLYP-D3(BJ)": 11.35, "CCSD(T)": 11.35}, {"member": "e⁻ + GaBr2 → GaBr⁺ + Br + 2 e⁻ (X = Br)", "ωB97M-V": 11.02, "PBE0-D3(BJ)": 11.18, "r²SCAN-D4": 11.34, "B2GP-PLYP-D3(BJ)": 11.1, "CCSD(T)": 11.1}, {"member": "e⁻ + GaBrI → GaI⁺ + Br + 2 e⁻ (X = I)", "ωB97M-V": 10.63, "PBE0-D3(BJ)": 10.8, "r²SCAN-D4": 10.96, "B2GP-PLYP-D3(BJ)": 10.69, "CCSD(T)": 10.69}], "agreement": {"margin": 0.05, "all methods": {"on_each_member's_sign": {"agree": 6, "disagree": 0}, "on_each_pair's_order": {"agree": 14, "disagree": 0, "too_close_to_tell": 1}}, "PBE0-D3(BJ) against ωB97M-V": {"on_each_member's_sign": {"agree": 6, "disagree": 0}, "on_each_pair's_order": {"agree": 14, "disagree": 0, "too_close_to_tell": 1}, "mean_difference": 0.148, "mean_absolute_difference_as_percent_of_the_mean_size": 1.4, "mean_absolute_difference_in_changes_between_members_as_percent_of_their_mean_size": 3.1}, "r²SCAN-D4 against ωB97M-V": {"on_each_member's_sign": {"agree": 6, "disagree": 0}, "on_each_pair's_order": {"agree": 14, "disagree": 0, "too_close_to_tell": 1}, "mean_difference": 0.303, "mean_absolute_difference_as_percent_of_the_mean_size": 2.8, "mean_absolute_difference_in_changes_between_members_as_percent_of_their_mean_size": 4.5}, "B2GP-PLYP-D3(BJ) against ωB97M-V": {"on_each_member's_sign": {"agree": 6, "disagree": 0}, "on_each_pair's_order": {"agree": 14, "disagree": 0, "too_close_to_tell": 1}, "mean_difference": 0.0683, "mean_absolute_difference_as_percent_of_the_mean_size": 0.6, "mean_absolute_difference_in_changes_between_members_as_percent_of_their_mean_size": 2.4}, "CCSD(T) against ωB97M-V": {"on_each_member's_sign": {"agree": 6, "disagree": 0}, "on_each_pair's_order": {"agree": 14, "disagree": 0, "too_close_to_tell": 1}, "mean_difference": 0.0767, "mean_absolute_difference_as_percent_of_the_mean_size": 0.7, "mean_absolute_difference_in_changes_between_members_as_percent_of_their_mean_size": 3.2}}}, {"quantity": "the threshold at 0 K of dissociative attachment, with the electron on what remains, in eV", "methods_and_checks": ["A threshold is the least energy that an electron has to bring for the parts at rest, with no barrier or resonance calculated, and a negative one means that the step gives out energy. Single points in PySCF, in a triple-zeta basis with diffuse functions (quadruple zeta for CCSD(T)), on ωB97X-D3(BJ) structures, with a shared spin–orbit shift and, unless the value is vertical, zero-point energy. A member may never have been made. Each ion has the lowest form that any start reached. Other isomers weren't searched for, and may lie lower. Thresholds of attachment aren't checked against measurements."], "members": [{"member": "e⁻ + GaHBr → GaH⁻ + Br (X = H)", "ωB97M-V": 2.18, "PBE0-D3(BJ)": 2.28, "r²SCAN-D4": 2.36, "B2GP-PLYP-D3(BJ)": 2.33, "CCSD(T)": 2.16}, {"member": "e⁻ + GaClBr → GaCl⁻ + Br (X = Cl)", "ωB97M-V": 1.2, "PBE0-D3(BJ)": 1.34, "r²SCAN-D4": 1.42, "B2GP-PLYP-D3(BJ)": 1.34, "CCSD(T)": 1.23}, {"member": "e⁻ + GaBr2 → GaBr⁻ + Br (X = Br)", "ωB97M-V": 1.14, "PBE0-D3(BJ)": 1.28, "r²SCAN-D4": 1.36, "B2GP-PLYP-D3(BJ)": 1.28, "CCSD(T)": 1.16}, {"member": "e⁻ + GaBrI → GaI⁻ + Br (X = I)", "ωB97M-V": 1.06, "PBE0-D3(BJ)": 1.22, "r²SCAN-D4": 1.3, "B2GP-PLYP-D3(BJ)": 1.22, "CCSD(T)": 1.09}], "agreement": {"margin": 0.05, "all methods": {"on_each_member's_sign": {"agree": 4, "disagree": 0}, "on_each_pair's_order": {"agree": 6, "disagree": 0}}, "PBE0-D3(BJ) against ωB97M-V": {"on_each_member's_sign": {"agree": 4, "disagree": 0}, "on_each_pair's_order": {"agree": 6, "disagree": 0}, "mean_difference": 0.135, "mean_absolute_difference_as_percent_of_the_mean_size": 9.7, "mean_absolute_difference_in_changes_between_members_as_percent_of_their_mean_size": 5.3}, "r²SCAN-D4 against ωB97M-V": {"on_each_member's_sign": {"agree": 4, "disagree": 0}, "on_each_pair's_order": {"agree": 6, "disagree": 0}, "mean_difference": 0.215, "mean_absolute_difference_as_percent_of_the_mean_size": 15.4, "mean_absolute_difference_in_changes_between_members_as_percent_of_their_mean_size": 5.3}, "B2GP-PLYP-D3(BJ) against ωB97M-V": {"on_each_member's_sign": {"agree": 4, "disagree": 0}, "on_each_pair's_order": {"agree": 6, "disagree": 0}, "mean_difference": 0.148, "mean_absolute_difference_as_percent_of_the_mean_size": 10.6, "mean_absolute_difference_in_changes_between_members_as_percent_of_their_mean_size": 2.0}, "CCSD(T) against ωB97M-V": {"on_each_member's_sign": {"agree": 4, "disagree": 0}, "on_each_pair's_order": {"agree": 6, "disagree": 0}, "mean_difference": 0.015, "mean_absolute_difference_as_percent_of_the_mean_size": 1.8, "mean_absolute_difference_in_changes_between_members_as_percent_of_their_mean_size": 4.7}}}]}